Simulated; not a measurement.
{"material": "amorphous Hf₆₇Zr₂₅Zn₈ oxide", "family": "optical oxide films and glasses", "design": {"base": "Hf", "second": "Zn", "second_percent": 8, "third": "Zr", "third_percent": 25, "fourth": null, "fourth_percent": 0}, "nominal_atomic_percent": {"Hf": 22.95, "O": 65.75, "Zn": 2.74, "Zr": 8.56}, "method": "One cell of this glass, which learned potentials quenched from the melt and DFT then relaxed. One cell's values scatter about the glass's. Springs kept the hot anions from pairing. So fast a quench leaves more disorder than a real glass has, and the composition may really crystallise or unmix. VASP then calculated the cells in r²SCAN+rVV10 at one k-point, without spin. A learned potential proposes how the ions follow a strain or a field, and directions in which it slides are pinned. That can leave one cell's modulus a fifth too high. The moduli are Voigt's averages, an upper bound. Neighbours are counted within 1.32 times the cation's usual distance to its three nearest anions, and their means are over the cations. The mean bond length averages each kind of bond's median. The formation energy is from the elements' crystals and molecules, with no correction. The electrons' responses are plain r²SCAN's. The spectrum is of independent electrons on a finer mesh, with the empty bands raised by HSE06's shift. Tauc's line is fitted where α is 30,000 to 200,000 per cm, and no gap is given where it ends well below the cells' lowest transitions. The index is at 633 nm, from ε∞ in a finite field, with that spectrum's dispersion.", "check_against_measurements": {"summary": "Against measurements on dense films and bulk glasses of oxides and oxynitrides, this method's mean error, and its root-mean-square error in a change, were: density 1% low and 5% (45 cases); Young's modulus 18% low and 21% (29 cases); index 1% high and 3% (34 cases); dielectric constant κ 3% low and 37% (76 cases); Tauc gap 13% low and 23% (31 cases, and 1 with no value). Over amorphous materials of all sorts, they were 1% high and 2% for 50 bond lengths, and 1% high and 13% for 53 coordination numbers. No formation energy or thermal conductivity was compared.", "properties": {"density": {"bar": "met", "least_change_taken_as_resolved": "12%"}, "Young's modulus": {"bar": "missed, with an error in a change of 21% (23% among films), against a bar of 11% and 64% for predicting no change", "least_change_taken_as_resolved": "26%"}, "refractive index": {"bar": "missed, with an error in a change of 4.1% among films, against a bar of 3.5% and 19% for predicting no change", "least_change_taken_as_resolved": "7%"}, "dielectric constant κ": {"bar": "missed, with an error in a change of 37% (45% among films), against a bar of 15% and 90% for predicting no change", "least_change_taken_as_resolved": "57%"}, "Tauc gap": {"bar": "missed, with an error in a change of 23%, against a bar of 9% and 39% for predicting no change", "least_change_taken_as_resolved": "26%"}, "mean bond length": {"bar": "missed, with an error in a change of 2.7% among films, against a bar of 2% and 22% for predicting no change", "least_change_taken_as_resolved": "4%"}, "mean coordination number": {"bar": "missed, with an error in a change of 13% (15% among films), against a bar of 10% and 69% for predicting no change", "least_change_taken_as_resolved": "17%"}}}, "atoms_in_the_cell": {"Hf": 23, "O": 67, "Zn": 3, "Zr": 9}, "density_g_per_cm3": 7.949, "youngs_modulus_gpa": 146.869, "mean_coordination": 6.257, "mean_bond_length_angstrom": 2.106, "formation_energy_ev_per_atom": -3.587, "bulk_modulus_gpa": 143.12, "shear_modulus_gpa": 55.257, "failures": [], "structure_from_the_learned_potential": {"cubic_cell_side_angstrom": 10.923, "positions_angstrom": {"Hf": [[0.986, 7.155, 0.105], [4.091, 10.869, 6.483], [0.3, 10.16, 1.524], [9.61, 4.874, 10.687], [1.218, 10.313, 5.248], [7.894, 4.617, 8.113], [8.534, 3.189, 2.609], [2.8, 1.029, 2.878], [8.983, 1.238, 10.138], [4.117, 9.64, 1.087], [6.648, 7.892, 6.875], [5.142, 5.163, 6.634], [10.481, 2.01, 7.123], [2.899, 2.986, 5.688], [6.389, 10.203, 9.772], [6.082, 0.509, 3.674], [10.01, 7.386, 6.524], [0.963, 7.053, 3.621], [4.588, 8.497, 4.24], [9.034, 8.274, 9.619], [10.354, 4.446, 5.081], [4.817, 3.923, 3.01], [4.036, 1.664, 9.254]], "O": [[8.226, 7.937, 5.634], [0.891, 0.134, 3.336], [2.957, 7.33, 3.622], [4.945, 8.925, 10.286], [10.398, 8.767, 8.007], [2.323, 10.532, 1.345], [1.778, 10.754, 7.107], [8.735, 6.74, 8.106], [10.487, 3.221, 3.344], [7.342, 8.08, 0.175], [2.708, 0.98, 4.989], [10.377, 0.53, 5.668], [6.686, 9.547, 3.769], [0.551, 3.066, 8.591], [4.213, 10.4, 3.112], [0.897, 3.076, 5.984], [5.42, 9.261, 6.154], [6.049, 3.979, 7.913], [0.18, 5.666, 6.811], [5.109, 3.004, 10.439], [6.416, 10.653, 1.306], [8.632, 4.908, 1.517], [3.087, 9.403, 5.302], [4.819, 1.825, 2.541], [9.73, 6.982, 0.075], [7.925, 7.274, 2.593], [0.991, 5.897, 1.693], [0.19, 9.084, 10.554], [7.652, 5.353, 10.048], [4.747, 3.954, 5.032], [8.514, 10.163, 10.37], [5.4, 0.944, 5.39], [10.314, 0.698, 8.638], [0.233, 5.707, 9.614], [5.078, 6.148, 0.054], [6.976, 1.227, 9.735], [2.79, 3.043, 3.615], [8.302, 1.975, 0.96], [5.571, 6.899, 5.147], [2.105, 2.274, 1.36], [8.305, 4.373, 4.271], [3.63, 1.932, 7.244], [9.22, 3.495, 6.696], [5.99, 5.627, 2.877], [8.988, 3.277, 9.384], [10.712, 0.832, 0.338], [2.607, 5.894, 9.8], [1.202, 5.087, 4.14], [7.188, 5.656, 6.414], [7.878, 1.472, 3.66], [7.281, 8.984, 8.44], [3.436, 4.746, 1.785], [0.533, 8.249, 2.07], [9.377, 10.136, 2.489], [0.455, 8.42, 5.175], [4.614, 0.494, 10.879], [2.887, 7.944, 0.555], [2.351, 8.453, 8.837], [3.118, 4.711, 6.969], [5.107, 8.191, 2.186], [2.735, 3.315, 9.647], [4.978, 10.908, 8.334], [2.233, 0.648, 9.6], [9.896, 6.362, 4.578], [6.516, 3.42, 2.0], [0.059, 3.618, 0.597], [5.104, 6.833, 7.898]], "Zn": [[3.926, 4.522, 10.735], [9.439, 0.409, 4.027], [3.83, 6.685, 1.851]], "Zr": [[6.166, 1.849, 0.71], [1.501, 4.801, 8.308], [1.082, 9.96, 8.808], [3.953, 7.376, 9.523], [7.54, 6.251, 4.287], [6.941, 6.191, 0.936], [1.318, 3.988, 2.324], [7.675, 9.168, 1.982], [1.163, 2.181, 10.457]]}}, "structure_relaxed_by_dft": {"cubic_cell_side_angstrom": 10.897, "positions_angstrom": {"Hf": [[0.974, 7.132, 0.125], [4.079, 10.829, 6.482], [0.285, 10.132, 1.513], [9.576, 4.85, 10.644], [1.216, 10.293, 5.248], [7.862, 4.609, 8.066], [8.53, 3.164, 2.613], [2.78, 1.02, 2.878], [8.951, 1.238, 10.112], [4.095, 9.621, 1.085], [6.647, 7.862, 6.859], [5.11, 5.167, 6.6], [10.45, 2.026, 7.127], [2.898, 2.971, 5.677], [6.391, 10.158, 9.742], [6.079, 0.532, 3.645], [9.997, 7.391, 6.485], [0.971, 7.03, 3.603], [4.593, 8.499, 4.236], [9.028, 8.258, 9.587], [10.342, 4.437, 5.072], [4.78, 3.903, 3.01], [4.048, 1.656, 9.233]], "O": [[8.21, 7.916, 5.601], [0.86, 0.127, 3.335], [2.961, 7.338, 3.581], [4.932, 8.907, 10.264], [10.371, 8.761, 7.974], [2.298, 10.509, 1.342], [1.796, 10.73, 7.099], [8.708, 6.727, 8.065], [10.479, 3.191, 3.355], [7.313, 8.095, 0.155], [2.679, 0.969, 4.979], [10.362, 0.528, 5.695], [6.649, 9.531, 3.791], [0.546, 3.078, 8.583], [4.188, 10.366, 3.098], [0.896, 3.072, 5.99], [5.409, 9.23, 6.143], [6.015, 3.969, 7.875], [0.182, 5.669, 6.793], [5.113, 3.01, 10.421], [6.406, 10.673, 1.366], [8.584, 4.874, 1.493], [3.082, 9.377, 5.293], [4.764, 1.818, 2.532], [9.672, 6.953, 0.088], [7.917, 7.242, 2.572], [0.967, 5.87, 1.696], [0.17, 9.044, 10.519], [7.623, 5.339, 10.001], [4.732, 3.931, 5.022], [8.503, 10.143, 10.327], [5.356, 0.938, 5.357], [10.314, 0.697, 8.63], [0.216, 5.713, 9.584], [5.06, 6.145, 0.061], [6.95, 1.214, 9.713], [2.774, 3.031, 3.615], [8.293, 1.984, 0.952], [5.552, 6.868, 5.13], [2.099, 2.266, 1.355], [8.306, 4.364, 4.259], [3.615, 1.916, 7.235], [9.186, 3.498, 6.668], [5.962, 5.598, 2.842], [8.961, 3.249, 9.331], [10.688, 0.825, 0.333], [2.59, 5.887, 9.779], [1.221, 5.073, 4.141], [7.169, 5.642, 6.383], [7.893, 1.453, 3.674], [7.287, 8.964, 8.404], [3.411, 4.727, 1.775], [0.531, 8.22, 2.048], [9.337, 10.098, 2.473], [0.478, 8.392, 5.162], [4.605, 0.491, 10.866], [2.877, 7.928, 0.558], [2.354, 8.45, 8.801], [3.105, 4.703, 6.938], [5.157, 8.187, 2.163], [2.734, 3.308, 9.627], [4.975, 10.87, 8.324], [2.243, 0.654, 9.582], [9.883, 6.349, 4.554], [6.518, 3.341, 2.104], [0.038, 3.602, 0.603], [5.095, 6.823, 7.877]], "Zn": [[3.907, 4.519, 10.705], [9.47, 0.4, 4.019], [3.874, 6.668, 1.846]], "Zr": [[6.148, 1.851, 0.72], [1.5, 4.805, 8.282], [1.069, 9.962, 8.798], [3.936, 7.373, 9.491], [7.522, 6.222, 4.267], [6.932, 6.193, 0.91], [1.313, 3.968, 2.323], [7.625, 9.133, 1.995], [1.159, 2.181, 10.433]]}}, "run_times": ["melt and quench on the learned potential PET-MAD-S 1.6, 6 runs (99 to 102 atoms): 4,271 to 7,307 s each on 4 vCPUs (AMD EPYC, Intel Xeon).", "r²SCAN+rVV10 relaxation in VASP, 6 runs (99 to 102 atoms): 439 to 1,579 s each on 16 vCPUs (AMD EPYC, Intel Xeon).", "r²SCAN response to a field in VASP, 4 runs (99 to 102 atoms): 1,212 to 2,510 s each on 16 vCPUs (AMD EPYC, Intel Xeon).", "r²SCAN+rVV10 force constants in VASP, 4 runs (99 to 102 atoms): 917 to 1,096 s each on 16 vCPUs (AMD EPYC, Intel Xeon).", "r²SCAN+rVV10 elastic constants in VASP, 6 runs (99 to 102 atoms): 1,376 to 2,802 s each on 16 vCPUs (AMD EPYC, Intel Xeon).", "HSE06 levels in VASP, 4 runs (99 to 102 atoms): 227 to 376 s each on 16 vCPUs (AMD EPYC).", "r²SCAN optical spectrum in VASP, 4 runs (99 to 102 atoms): 839 to 1,146 s each on 16 vCPUs (AMD EPYC)."]}